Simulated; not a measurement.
{"formula": "Na3Sc3ZrTe8", "space_group": "R-3m", "property": "Bader charges", "method": {"name": "r²SCAN+rVV10, with Bader's analysis of the density", "program": "our DFT code", "known_error": "In our tests on over 100 crystals, our DFT code's and VASP's mean charges of an element differed by 0.01 e in the median, and by about 0.3 e at most, in perchlorates, where our DFT code's match a calculation with all the electrons."}, "notes": ["Sites are numbered by element in the order of the structure's list, and are given only where an element's atoms differ by 0.05 e or more.", "A Bader charge is not an oxidation state: in a salt it's usually smaller, and in an alloy it also counts how the atoms share the space.", "Our own script averages the atoms' charges, and gives any maximum of the density on a bond between two like atoms of a non-metal or metalloid to those atoms.", "The values leave out spin–orbit coupling.", "The remaining notes are on the crystal's structure and ground state.", "The ground state's two gaps alone don't show whether spin–orbit coupling has inverted the bands.", "Without spin–orbit coupling, a narrow gap in r²SCAN+rVV10 of a compound of Sb, Te, Hg or Tl can be too wide as well as too narrow.", "With spin–orbit coupling a gap in r²SCAN+rVV10 is usually too narrow, unless the bands are inverted, so it needn't be nearer the real one than the gap without."], "structure": {"cell": {"a": 8.33, "c": 22.375}, "sites": [["Na", "9d", 0.5, 0, 0.5], ["Sc", "9e", 0.5, 0, 0], ["Zr", "3a", 0, 0, 0], ["Te", "6c", 0, 0, 0.2588], ["Te", "18h", 0.1659, 0.8341, 0.5919]], "relaxed_in": "r²SCAN+rVV10", "starting_structure": "a calculated one from the Alexandria database"}, "values": {"mean_charges_e": {"Na": 0.85, "Sc": 1.71, "Zr": 1.86, "Te": -1.19}, "charges_of_unlike_sites_e": {"Te1": -1.28, "Te2": -1.16}, "mean_basin_volumes_Å3": {"Na": 9.9, "Sc": 11.8, "Zr": 15.2, "Te": 45.8}}, "ground_state": {"method": "r²SCAN+rVV10", "program": "our DFT code", "energy_above_hull_meV_per_atom": 13, "magnetic_order": "none"}, "run_times": {"this_property": ["Our DFT code, r²SCAN+rVV10 single point with Bader charges (15 atoms, 108 k-points): 77 s on 4 vCPUs (Intel Xeon)."]}}